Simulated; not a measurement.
{"formula": "Bi4VTe7", "space_group": "P-3m1", "property": "band gap", "method": {"name": "HSE06, without phonons or spin–orbit coupling", "program": "dft", "known_error": "In our tests on 44 magnetic insulators of 3d metals, HSE06 missed the measured gap, mostly an edge of absorption, by 0.7 eV on average, and was usually too wide."}, "notes": ["Spin–orbit coupling, which is left out, may narrow or close this gap.", "In our tests on 266 insulators with bismuth, it took 0.45 eV off the gap in the median, and up to 1.7.", "HSE06 can open a false gap in a magnetic chalcogenide, pnictide or intermetallic compound of V, Cr, Fe, Co or Ni that is really a metal, or make a real gap far too wide: in one of our tests three times the measured one.", "HSE06 with spin–orbit coupling isn't set up here for magnets.", "The remaining notes are on the crystal's structure and ground state.", "r²SCAN+rVV10 can choose the wrong magnetic order, or give one to a crystal that really has none."], "caution": "The crystal's structure or ground state is in some doubt; see the notes after the results.", "values": {"band_gap_eV": 1.0, "gap_type": "direct", "valence_top_at": "Γ", "conduction_bottom_at": "Γ", "least_direct_gap_eV": 1.0, "band_gap_with_spin_orbit_eV": null}, "structure": {"cell": {"a": 4.337, "c": 24.311}, "sites": [["Bi", "2d", "1/3", "2/3", 0.1478], ["Bi", "2d", "1/3", "2/3", 0.4151], ["V", "1a", 0, 0, 0], ["Te", "1b", 0, 0, 0.5], ["Te", "2c", 0, 0, 0.2185], ["Te", "2d", "1/3", "2/3", 0.6564], ["Te", "2d", "1/3", "2/3", 0.9401]], "relaxed_in": "r²SCAN+rVV10", "starting_structure": "a calculated one from the Open Quantum Materials Database"}, "ground_state": {"method": "r²SCAN+rVV10", "program": "dft", "energy_above_hull_meV_per_atom": 23, "band_gap_eV": 0.51, "band_gap_with_spin_orbit_eV": 0.0, "magnetic_order": "ferromagnetic", "kind_of_order_is_decided_in_this_method": false}, "notes_on_the_results": {"notes": ["Both edges belong to the majority spin.", "The remaining notes are on the crystal's structure and ground state.", "The magnetic order is undecided, since the lowest states are too close to rank with confidence."]}, "run_times": {"this_property": ["HSE06 single point with band energies (12 atoms, 25 k-points, bands at 7 k-points, spin-polarised): 77 s on 16 vCPUs (AMD EPYC).", "PBEsol+U single point (12 atoms, 16 k-points, spin-polarised): 10 s on 4 vCPUs (AMD EPYC).", "HSE06 single point (12 atoms, 25 k-points, spin-polarised): 1.9 min on 16 vCPUs (AMD EPYC).", "Together these used 52 vCPU-minutes."]}}